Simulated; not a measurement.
{"material": "amorphous SiO₂/largely crystalline HfO₂ with an oxide layer of 75% Nb and 25% Dy", "family": "dipole layers between amorphous silica and largely crystalline hafnia", "design": {"dopant": "Dy", "codopant": "Nb", "share": 75}, "added_cations_1e14_per_cm2": {"Dy": 1.81, "Nb": 5.44}, "method": "Learned potentials made this structure. NEP89 quenched the two films, and PET-MAD relaxed them, and then, with every mass set to 25 u, melted the middle of the stack at 5000 K, held it at 3200 K for 4.5 ps, cooled it to 1400 K in 9 ps and then to 100 K, and relaxed it. r²SCAN in our DFT code at 500 eV (PAW, Γ point, dipole correction) then relaxed it for up to 12 steps, towards 0.12 eV/Å. Atoms tagged 0 stayed where the potentials put them, and those tagged 2 moved as one body. The undoped stacks' and crystalline oxides' values were calculated beforehand in our DFT code, with the same PAW files. A threshold shift is the vacuum step of a blank, which is the same stack with a layer of HfO₂, less this stack's. The learned potential is poor for open 4f shells, so it melted Y in place of Dy, and only the DFT relaxation tells the two apart. There Dy is trivalent, with its 4f electrons held in the core, so their levels are left out of the gap.", "check_against_measurements": "This method missed its check: for six elements, differences between mean shifts were 0.32 V off, where 0.25 was allowed and predicting no change gives 0.44. That supports a large change's direction, and not its size. The other quantities are unchecked. Measured with Dy alone, in other stacks: about −0.25 V from a 1 nm cap, of which an unknown share reached the interface (Van Elshocht et al., Journal of Vacuum Science and Technology B 27, 209, 2009). No measured shift was compared for Nb.", "limits": "There is no silicon channel, gate metal or fixed charge, and the layer was put at the interface by hand. The potentials have no explicit long-range electrostatics. PET-MAD's energies favour large dipoles more than r²SCAN's do, so it probably exaggerates differences between layers. The slab's free faces can set its gap. The melt's height is fixed by an assumed volume for each oxide, which the added thickness mostly repeats.", "note": "This is one small glass. Its step scatters from glass to glass by 0.6 to 1.2 V, depending on the layer, so only the mean of many is a prediction. A state's shares are as our DFT code divides it among the atoms, and another division would give other shares.", "caution": "Some of these results are doubtful; see the notes after them.", "zero_of_the_shifts": "The blank only adds HfO₂ to HfO₂, which should shift nothing, yet its vacuum step lies 0.26 ± 0.05 V from that of the stack with no layer, for an unknown cause. So the zero of these shifts is unsure by about that much, and those from the blank were mostly more negative than the measured ones. This layer's mean shift is negative from the blank and positive from the stack with no layer, so the calculation doesn't show which way it moves a threshold.", "threshold_shift_of_all_cells_V": {"mean": -0.151, "standard_error": 0.07, "cells": 128, "mean_from_the_stack_with_no_layer": 0.113}, "r2SCAN": {"vacuum_step_hafnia_less_silica_eV": -1.367, "slab_gap_eV": 3.689, "highest_filled_state_shares": {"Si": 0.0, "O": 0.95, "Hf": 0.05, "Dy": 0.0, "Nb": 0.0}, "lowest_empty_state_shares": {"Si": 0.01, "O": 0.31, "Hf": 0.02, "Dy": 0.01, "Nb": 0.65}, "threshold_shift_V": -0.775, "largest_force_left_eV_per_angstrom": 0.092, "dopants": {"Dy": {"effective_coordination_number": 5.46, "oxygen_bond_angstrom": 2.276, "share_of_its_oxygens_on_Si": 0.18, "share_of_its_oxygens_on_Hf": 0.36}, "Nb": {"effective_coordination_number": 4.32, "oxygen_bond_angstrom": 1.895, "share_of_its_oxygens_on_Si": 0.33, "share_of_its_oxygens_on_Hf": 0.33}}, "Si_O_Si_bridges": 44, "oxygens_on_one_Si": 8, "O_O_bonds": 0}, "structure_from_the_learned_potentials": {"cell_angstrom": [10.5, 10.5, 30.0], "elements": "Si Si O O O Si O Si Si O O Si O O Si O O O O O O Si O O Si Si Si Si O O O Si O O O O Si O Si O O O O O Si O O O Si O O Si O Si O O Si O O O Si O Si O O O O O Si O Si O Hf O Hf O O O O O O O O O Hf Hf Hf Hf O O O O O O O Hf Hf Hf O O O O O Hf Hf O O O O Hf O Hf O O O Hf O Hf Hf O Hf O O Hf O O O O Hf Hf Hf O Hf O O O O O Hf O Hf O O O O O Dy Nb O O Dy Nb O Nb O O O O O Nb O O Nb O O O O O O Nb", "tags": "11010011101110000100101101000010011000100000001101111100010111110011101111111111112121212122211211222122222122221212212212121221212111212111122211111111111111111111111111", "positions_angstrom": [[9.656, 4.413, 12.546], [5.654, 7.458, 9.658], [6.332, 1.3, 5.358], [4.572, 4.011, 12.552], [5.314, 8.679, 8.565], [4.929, 1.329, 6.212], [4.444, 1.482, 12.055], [7.697, 3.356, 10.537], [2.357, 9.977, 13.888], [9.841, 3.925, 7.085], [6.076, 3.244, 10.636], [9.697, 7.539, 12.861], [2.311, 2.205, 10.808], [1.359, 10.039, 5.605], [8.41, 9.022, 7.552], [3.289, 8.158, 5.785], [5.456, 6.79, 6.581], [8.263, 4.278, 11.73], [3.045, 9.826, 7.798], [9.927, 9.384, 7.123], [4.386, 6.571, 10.173], [8.284, 3.799, 7.547], [2.286, 9.278, 17.11], [0.825, 7.684, 12.97], [10.483, 0.13, 6.25], [1.833, 7.027, 14.072], [7.74, 1.018, 6.132], [6.879, 6.454, 7.276], [4.402, 2.863, 6.292], [0.426, 1.409, 7.12], [0.4, 3.971, 11.594], [3.821, 6.833, 6.564], [3.861, 0.31, 5.521], [9.77, 3.548, 13.905], [8.374, 1.896, 10.733], [8.003, 7.577, 6.947], [0.567, 2.962, 7.511], [3.082, 6.84, 8.042], [1.394, 3.509, 10.401], [7.867, 2.301, 7.119], [8.279, 9.181, 9.144], [9.19, 0.723, 5.379], [6.716, 6.516, 8.895], [3.444, 5.372, 5.937], [4.472, 10.071, 8.571], [1.948, 3.514, 6.937], [9.095, 1.015, 13.176], [3.906, 0.045, 10.041], [2.856, 9.693, 6.167], [9.567, 5.941, 13.042], [6.74, 2.034, 12.788], [3.35, 5.723, 9.233], [6.512, 8.04, 10.875], [7.926, 1.116, 12.087], [8.104, 3.951, 9.138], [0.556, 2.949, 9.129], [3.469, 4.04, 6.887], [0.986, 6.544, 15.406], [7.447, 10.14, 6.914], [8.934, 8.311, 14.059], [5.441, 2.728, 12.043], [2.388, 10.412, 12.309], [3.503, 4.31, 13.735], [2.717, 5.734, 13.579], [3.98, 4.497, 8.392], [5.157, 0.792, 7.745], [2.194, 4.938, 10.08], [7.527, 10.16, 11.575], [3.193, 0.893, 11.251], [7.414, 4.981, 6.851], [7.917, 8.857, 10.717], [9.15, 8.068, 11.422], [7.727, 6.618, 20.53], [2.824, 8.37, 14.232], [7.747, 1.37, 20.517], [2.905, 3.883, 17.058], [0.728, 8.2, 19.172], [7.721, 5.237, 19.044], [4.253, 5.272, 18.833], [6.017, 0.194, 20.734], [6.064, 2.723, 20.974], [9.442, 7.977, 20.977], [2.462, 9.668, 24.633], [4.279, 10.477, 18.912], [2.46, 2.984, 23.108], [2.601, 3.857, 19.187], [5.959, 8.232, 23.114], [9.441, 9.287, 19.26], [4.21, 6.829, 22.628], [9.518, 0.219, 20.715], [9.461, 9.664, 24.638], [7.709, 9.351, 22.821], [2.459, 1.608, 24.58], [0.736, 3.024, 19.042], [5.904, 5.484, 20.768], [4.212, 0.318, 24.205], [2.525, 9.281, 19.219], [9.397, 4.067, 19.148], [2.46, 6.858, 24.583], [0.71, 9.351, 22.818], [0.713, 6.83, 22.627], [4.911, 1.663, 16.407], [0.71, 4.101, 22.815], [5.96, 2.984, 23.108], [7.711, 0.317, 24.206], [2.458, 4.416, 24.634], [7.708, 6.831, 22.627], [2.324, 5.466, 20.387], [4.209, 1.58, 22.624], [7.71, 5.568, 24.207], [0.712, 1.579, 22.622], [9.46, 2.983, 23.108], [9.505, 4.302, 16.839], [5.961, 4.412, 24.637], [7.684, 2.678, 18.877], [4.21, 5.568, 24.209], [7.711, 1.579, 22.623], [6.001, 9.248, 19.245], [0.711, 5.567, 24.206], [9.46, 6.854, 24.581], [0.704, 1.45, 20.447], [4.21, 4.102, 22.82], [2.414, 0.233, 20.646], [9.46, 8.233, 23.112], [9.421, 2.75, 20.87], [4.213, 9.354, 22.817], [9.46, 1.603, 24.576], [4.223, 8.009, 18.973], [2.461, 8.234, 23.111], [4.251, 1.283, 20.513], [0.711, 0.318, 24.204], [5.927, 7.969, 20.941], [4.189, 6.654, 20.48], [3.48, 0.295, 14.738], [5.96, 9.662, 24.642], [0.971, 10.153, 14.732], [9.461, 4.414, 24.635], [2.477, 2.717, 20.935], [6.039, 4.053, 19.346], [6.252, 9.408, 17.141], [0.662, 6.693, 20.491], [5.961, 1.602, 24.575], [7.711, 4.102, 22.818], [5.957, 6.853, 24.583], [2.522, 7.966, 20.958], [7.591, 2.666, 15.524], [4.375, 8.991, 16.06], [9.082, 2.013, 14.828], [6.057, 4.3, 17.272], [9.554, 5.422, 20.703], [6.929, 1.245, 17.055], [4.493, 5.086, 16.791], [7.954, 0.101, 15.439], [7.76, 8.743, 15.539], [4.32, 2.741, 19.128], [7.754, 8.041, 19.097], [8.56, 6.995, 16.405], [2.573, 3.025, 14.111], [9.711, 9.286, 17.1], [10.074, 5.99, 16.675], [4.364, 6.831, 16.352], [0.66, 0.19, 18.739], [3.292, 2.182, 15.779], [10.076, 1.46, 16.301], [4.471, 4.264, 15.049], [2.067, 1.4, 16.813], [0.181, 5.798, 18.481], [7.741, 0.086, 18.881], [6.202, 8.418, 14.753], [0.694, 10.354, 16.673]]}, "structure_after_r2SCAN": {"cell_angstrom": [10.5, 10.5, 30.0], "elements": "Si Si O O O Si O Si Si O O Si O O Si O O O O O O Si O O Si Si Si Si O O O Si O O O O Si O Si O O O O O Si O O O Si O O Si O Si O O Si O O O Si O Si O O O O O Si O Si O Hf O Hf O O O O O O O O O Hf Hf Hf Hf O O O O O O O Hf Hf Hf O O O O O Hf Hf O O O O Hf O Hf O O O Hf O Hf Hf O Hf O O Hf O O O O Hf Hf Hf O Hf O O O O O Hf O Hf O O O O O Dy Nb O O Dy Nb O Nb O O O O O Nb O O Nb O O O O O O Nb", "tags": "11010011101110000100101101000010011000100000001101111100010111110011101111111111112121212122211211222122222122221212212212121221212111212111122211111111111111111111111111", "positions_angstrom": [[9.788, 4.518, 12.524], [5.693, 7.482, 9.673], [6.332, 1.3, 5.358], [4.821, 4.11, 12.549], [5.314, 8.679, 8.565], [4.929, 1.329, 6.212], [4.548, 1.577, 12.015], [7.819, 3.381, 10.566], [2.647, 10.184, 13.917], [9.841, 3.925, 7.085], [6.206, 3.236, 10.637], [9.931, 7.654, 12.814], [2.407, 2.28, 10.755], [1.359, 10.039, 5.605], [8.41, 9.022, 7.552], [3.289, 8.158, 5.785], [5.456, 6.79, 6.581], [8.374, 4.335, 11.749], [3.045, 9.826, 7.798], [9.927, 9.384, 7.123], [4.42, 6.587, 10.174], [8.284, 3.799, 7.547], [2.745, 9.594, 17.143], [1.068, 7.777, 12.87], [10.483, 0.13, 6.25], [2.119, 7.231, 13.995], [7.74, 1.018, 6.132], [6.879, 6.454, 7.276], [4.402, 2.863, 6.292], [0.426, 1.409, 7.12], [0.475, 4.011, 11.555], [3.821, 6.833, 6.564], [3.861, 0.31, 5.521], [10.004, 3.687, 13.888], [8.52, 1.937, 10.756], [8.003, 7.577, 6.947], [0.567, 2.962, 7.511], [3.082, 6.84, 8.042], [1.439, 3.542, 10.358], [7.867, 2.301, 7.119], [8.279, 9.181, 9.144], [9.19, 0.723, 5.379], [6.716, 6.516, 8.895], [3.444, 5.372, 5.937], [4.472, 10.071, 8.571], [1.948, 3.514, 6.937], [9.302, 1.112, 13.152], [3.949, 0.075, 10.039], [2.856, 9.693, 6.167], [9.746, 6.061, 12.978], [6.871, 2.043, 12.808], [3.381, 5.745, 9.229], [6.573, 8.076, 10.88], [8.086, 1.154, 12.113], [8.104, 3.951, 9.138], [0.556, 2.949, 9.129], [3.469, 4.04, 6.887], [1.304, 6.769, 15.347], [7.447, 10.14, 6.914], [9.265, 8.463, 14.048], [5.596, 2.768, 12.054], [2.52, 10.56, 12.337], [3.818, 4.541, 13.739], [3.035, 5.954, 13.518], [3.98, 4.497, 8.392], [5.157, 0.792, 7.745], [2.204, 4.984, 10.048], [7.653, 10.199, 11.609], [3.293, 0.989, 11.225], [7.414, 4.981, 6.851], [7.985, 8.89, 10.733], [9.268, 8.141, 11.406], [8.231, 6.931, 20.539], [3.084, 8.575, 14.198], [8.242, 1.702, 20.521], [3.389, 4.154, 17.076], [1.236, 8.555, 19.221], [8.224, 5.552, 19.055], [4.743, 5.591, 18.813], [6.522, 0.524, 20.753], [6.572, 3.068, 20.968], [9.942, 8.302, 20.987], [2.979, 10.006, 24.634], [4.796, 10.808, 18.931], [2.977, 3.322, 23.108], [3.118, 4.178, 19.19], [6.476, 8.571, 23.114], [9.929, 9.61, 19.301], [4.727, 7.167, 22.628], [10.009, 0.558, 20.75], [9.978, 10.002, 24.639], [8.227, 9.689, 22.821], [2.976, 1.946, 24.581], [1.242, 3.37, 19.058], [6.397, 5.815, 20.749], [4.729, 0.656, 24.206], [3.038, 9.605, 19.233], [9.891, 4.38, 19.146], [2.977, 7.196, 24.584], [1.227, 9.689, 22.818], [1.23, 7.168, 22.627], [5.32, 1.876, 16.356], [1.227, 4.439, 22.816], [6.477, 3.322, 23.108], [8.228, 0.655, 24.207], [2.975, 4.754, 24.635], [8.226, 7.169, 22.628], [2.821, 5.809, 20.367], [4.726, 1.918, 22.624], [8.228, 5.906, 24.207], [1.23, 1.917, 22.623], [9.978, 3.322, 23.108], [9.924, 4.59, 16.898], [6.479, 4.75, 24.637], [8.165, 2.989, 18.861], [4.727, 5.906, 24.209], [8.229, 1.918, 22.624], [6.497, 9.56, 19.27], [1.228, 5.905, 24.206], [9.978, 7.192, 24.581], [1.195, 1.788, 20.452], [4.728, 4.44, 22.82], [2.906, 0.581, 20.63], [9.978, 8.572, 23.112], [9.915, 3.086, 20.866], [4.73, 9.692, 22.817], [9.977, 1.942, 24.577], [4.72, 8.326, 18.967], [2.978, 8.572, 23.111], [4.761, 1.619, 20.52], [1.228, 0.656, 24.204], [6.424, 8.296, 20.949], [4.688, 6.978, 20.473], [3.806, 0.507, 14.714], [6.477, 10.0, 24.642], [1.286, 10.384, 14.787], [9.978, 4.752, 24.635], [3.003, 3.057, 20.933], [6.539, 4.384, 19.316], [6.681, 9.675, 17.156], [1.164, 7.022, 20.5], [6.478, 1.94, 24.576], [8.228, 4.44, 22.818], [6.475, 7.191, 24.583], [3.05, 8.306, 20.965], [7.979, 2.85, 15.513], [4.789, 9.283, 16.06], [9.426, 2.117, 14.81], [6.526, 4.613, 17.23], [10.068, 5.751, 20.704], [7.33, 1.502, 17.088], [4.947, 5.381, 16.757], [8.389, 0.312, 15.494], [8.143, 8.952, 15.554], [4.836, 3.055, 19.114], [8.248, 8.352, 19.12], [8.907, 7.269, 16.456], [2.883, 3.282, 14.185], [10.18, 9.526, 17.155], [10.454, 6.284, 16.69], [4.748, 7.127, 16.34], [1.09, 0.536, 18.759], [3.69, 2.44, 15.795], [10.492, 1.721, 16.301], [4.839, 4.562, 15.012], [2.495, 1.686, 16.865], [0.63, 6.177, 18.46], [8.227, 0.391, 18.899], [6.579, 8.671, 14.766], [1.115, 10.646, 16.727]]}, "notes_on_the_results": {"known_limit": "Where our DFT code holds a lanthanide's 4f shell in the core, it uses pslibrary's PAW files with an added f projector. That projector was set by agreement with VASP, so a repeat in VASP isn't wholly independent. "}, "run_times": ["melt and quench of 2 cells with the learned potential PET-MAD, 64 runs (170 atoms): 2,602 to 6,623 s each on 4 vCPUs (AMD EPYC, Intel Xeon).", "r²SCAN relaxation in our DFT code, 128 runs (170 atoms): 112 to 731 s each on 16 vCPUs (AMD EPYC, Intel Xeon).", "HSE06 single point in our DFT code, 4 runs (170 atoms): 587 to 910 s each on 16 vCPUs (AMD EPYC, Intel Xeon)."]}